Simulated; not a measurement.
{"formula": "WO3", "space_group": "P-1", "property": "refractive index and optical absorption", "method": {"name": "r²SCAN by independent particles, moved to HSE06's gap, without excitons, local fields, phonons or spin–orbit coupling", "program": "dft", "known_error": "In our tests on 54 crystals with direct gaps over 1.2 eV, it missed the refractive index measured below the gap by 3% on average, while Abbe numbers were about a quarter too high, and absorption near the edge was often only half the measured."}, "notes": ["If p, d or f levels of W form a band edge, spin–orbit coupling mixes them, which can brighten a weak or forbidden transition, though not one that parity forbids, and can shrink the spread between polarisations.", "The onsets share the error of HSE06's gap. In our tests on 25 oxides of early transition metals to which it gave 2 to 4 eV, HSE06 missed the measured gap, mostly an edge of absorption, by 0.4 eV on average, and was usually too wide.", "The remaining notes are on the crystal's structure and ground state.", "The gap in r²SCAN is typically 20 to 30% too narrow, by our tests."], "structure": {"cell": {"a": 7.361, "b": 7.525, "c": 7.734, "alpha": 89.02, "beta": 89.31, "gamma": 89.33}, "sites": [["W", "2i", 0.2429, 0.022, 0.284], ["W", "2i", 0.2488, 0.5244, 0.2167], ["W", "2i", 0.2514, 0.5292, 0.7192], ["W", "2i", 0.257, 0.0267, 0.7815], ["O", "2i", -0.0001, 0.9667, 0.2828], ["O", "2i", 0.0019, 0.4663, 0.7805], ["O", "2i", 0.2178, 0.5351, 0.4947], ["O", "2i", 0.2154, 0.0342, 1.0052], ["O", "2i", 0.2169, 0.2586, 0.276], ["O", "2i", 0.214, 0.7588, 0.7693], ["O", "2i", 0.2855, 0.7589, 0.2246], ["O", "2i", 0.2835, 0.2585, 0.731], ["O", "2i", 0.2823, 0.488, 0.9947], ["O", "2i", 0.2843, 0.9871, 0.5054], ["O", "2i", 0.4979, 0.4655, 0.282], ["O", "2i", 0.4996, 0.0331, 0.2153]], "relaxed_in": "r²SCAN", "starting_structure": "a measured one from the Crystallography Open Database"}, "values": {"refractive_index_at_long_wavelengths": 2.28, "electronic_permittivity": 5.18, "refractive_index_at_589_nm": 2.38, "refractive_index_at_589_nm_by_polarisation": {"nearly perpendicular to the ab plane": 2.31, "at 8° from b": 2.39, "at 5° from a": 2.45}, "birefringence_at_long_wavelengths": 0.106, "birefringence_at_589_nm": 0.142, "abbe_number": 16, "onset_of_direct_absorption_at_1_per_μm_eV": 3.59, "onset_above_band_gap_eV": 0.6, "onset_of_direct_absorption_at_10_per_μm_eV": 3.99, "direct_absorption_at_589_nm_per_μm": 0, "efficiency_of_an_ideal_solar_cell_0.5_μm_thick_by_direct_absorption_percent": 1.3}, "measured": ["Measured on WO3 (P21/c): electronic permittivity 5 (300 K).", "Measured on WO3 (P21/c): refractive index 2.3.", "Measured on WO3 (P21/c): size of the birefringence 0.42 (single crystal, 298 K, maximum birefringence, modified Chaulnes method)."], "ground_state": {"method": "r²SCAN", "program": "dft", "energy_above_hull_meV_per_atom": 0, "magnetic_order": "none"}, "notes_on_the_results": {"notes": ["Every transition is moved up by 0.89 eV, which makes the least direct gap 2.99 eV, as in HSE06. That is also its band gap.", "The transition across r²SCAN's least direct gap, at Γ, is forbidden or nearly so: its Kane energy 2|p|²/m is under 0.01 eV. The first transition at that point whose mean Kane energy is 1 eV or more lies 0.96 eV higher.", "Direct absorption that is under 1 per μm, but can still matter in a thick piece, begins at the least direct gap of 2.99 eV.", "Some polarisation reaches 1 per μm at 3.46 eV, and at 3.84 eV all of them do, a spread of 0.38 eV. The first polarisation lies at 40° from b and the last at 8° from c, 85° apart.", "Up to 10 eV, the mean ε₂, smoothed, has peaks of 7.8 at 6.3 eV and 2.9 at 9.1 eV.", "Sunlight (AM1.5G) offers 1.9 mA/cm² above the band gap of 2.99 eV, of which a film 500 nm thick on a mirror, with no reflection at its front, absorbs 0.5. With only the radiative loss of a perfect absorber with that gap, a film's efficiency would be 1.3%."]}, "run_times": {"this_property": ["HSE06 single point (32 atoms, 3×3×3 k-mesh): 31 s on 32 vCPUs (AMD EPYC).", "r²SCAN single point with independent-particle optics, 2 runs (32 atoms, 48 k-points): 22 s (1 k-point for the optics, 85 empty bands) and 19 min (133 empty bands) on 16 vCPUs (AMD EPYC).", "Together these used 5.5 vCPU-hours."]}}